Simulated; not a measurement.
{"formula": "Na2Li3FeO4", "space_group": "Pnnm", "property": "refractive index and optical absorption", "method": {"name": "r²SCAN+U by independent particles, moved to HSE06's gap, without excitons, local fields, phonons or spin–orbit coupling", "program": "dft", "known_error": "We have no test on magnets, and in our tests on 54 other crystals with direct gaps over 1.2 eV, it missed the refractive index measured below the gap by 3% on average."}, "notes": ["In a magnet one shift for all transitions is crude, and those within an ion's own shell, which colour many such crystals, are missing.", "The onsets share the error of HSE06's gap. In our tests on 44 magnetic insulators of 3d metals, HSE06 missed the measured gap, mostly an edge of absorption, by 0.7 eV on average, and was usually too wide.", "The remaining notes are on the crystal's structure and ground state.", "In our tests on oxides, the gap in r²SCAN with a U missed measured ones by 0.5 eV on average, and was about as often too wide as too narrow.", "r²SCAN+U can choose the wrong magnetic order, or give one to a crystal that really has none."], "values": {"refractive_index_at_long_wavelengths": 1.71, "electronic_permittivity": 2.92, "refractive_index_at_589_nm": 1.74, "refractive_index_at_589_nm_by_polarisation": {"along a": 1.75, "along b": 1.73, "along c": 1.75}, "birefringence_at_long_wavelengths": 0.021, "birefringence_at_589_nm": 0.023, "abbe_number": 29, "onset_of_direct_absorption_at_1_per_μm_eV": 4.54, "onset_above_band_gap_eV": 0.22, "onset_of_direct_absorption_at_10_per_μm_eV": 5.26, "direct_absorption_at_589_nm_per_μm": 0, "efficiency_of_an_ideal_solar_cell_0.5_μm_thick_by_direct_absorption_percent": 0.0}, "structure": {"cell": {"a": 7.901, "b": 8.243, "c": 6.555}, "sites": [["Na", "4e", 0, 0, 0.2395], ["Na", "4g", 0.2572, 0.2492, 0], ["Li", "4g", 0.2673, 0.9144, 0], ["Li", "8h", 0.0136, 0.3521, 0.2574], ["Fe", "4g", 0.2262, 0.6217, 0], ["O", "4g", 0.0477, 0.7771, 0], ["O", "4g", 0.4409, 0.7247, 0], ["O", "8h", 0.1962, 0.5093, 0.2458]], "relaxed_in": "r²SCAN+U (U = 2.5 eV on Fe)", "starting_structure": "a calculated one from the Materials Project"}, "ground_state": {"method": "r²SCAN+U", "program": "dft", "energy_above_hull_meV_per_atom": 0, "magnetic_order": "antiferromagnetic"}, "notes_on_the_results": {"notes": ["Every transition is moved up by 1.13 eV, which makes the least direct gap 4.32 eV, as in HSE06. That is also its band gap.", "The transition across r²SCAN+U's least direct gap, at Γ, is forbidden or nearly so: its Kane energy 2|p|²/m is under 0.01 eV. The first transition at that point whose mean Kane energy is 1 eV or more lies 1.15 eV higher.", "Some polarisation reaches 1 per μm at 4.40 eV, and at 4.65 eV all of them do, a spread of 0.25 eV. By axis, it is first reached at 4.59 eV along a, 4.40 eV along b and 4.53 eV along c. In between, the strongest absorption falls back to 1.2 per μm, at 4.54 eV.", "Up to 11 eV, the mean ε₂, smoothed, has peaks of 2.5 at 6.1 eV, 2.9 at 7.3 eV and 2.6 at 8.3 eV."]}, "run_times": {"this_property": ["HSE06 single point with band energies (40 atoms, 3×3×3 k-mesh, bands at 7 k-points, spin-polarised): 1.9 min on 16 vCPUs (AMD EPYC).", "r²SCAN+U single point with independent-particle optics, 2 runs (40 atoms, 96 k-points, spin-polarised): 1.8 min (1 k-point for the optics, 78 empty bands) and 27 min (121 empty bands) on 16 vCPUs (AMD EPYC).", "Together these used 8.2 vCPU-hours."]}}